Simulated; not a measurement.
{"formula": "V2NiAl", "space_group": "P4/mmm", "property": "optical response and colour of a metal", "method": {"name": "r²SCAN", "program": "dft", "known_error": "In our tests on 21 metals, its reflectance near 633 nm missed the measured one by 4 percentage points in the median, but by 19 to 28 in copper, TiN and AuAl₂, and in an earlier test by 38 in VN."}, "notes": ["The spectrum is that of independent particles, without local fields or spin–orbit coupling. The free electrons' damping isn't calculated, but taken as 0.1 eV. The transitions between bands are smeared by 0.1 eV, and their lifetimes, which would smooth peaks and dips, are left out.", "A reflectance is a flat surface's at normal incidence, and the colour is that of its mirror reflection in daylight. They and ε are means over polarisations. The film is free-standing and has that mean ε, and the sunlight is AM1.5G. The sphere is far smaller than the wavelength, and a value for a range is a mean over photon energy.", "These are the figures of the magnetic order that is given, and can change much with that order. The plasma energy and colour can be far off if the moments are false.", "The lowest plasmon is taken as the first energy at which ε₁ rises through zero with an ε₂ under 2, or under 5 if that zero is sharp. The strongest peak of energy loss can lie far higher. Over 8 eV ε₁ often grazes zero, so the plasmon can be many eV wide, and another zero could have counted. Its energy hasn't been tested against measurement.", "The remaining notes are on the crystal's structure and ground state.", "r²SCAN can give a metal moments that are too large, or that the real one lacks, and can choose the wrong order."], "values": {"unscreened_plasma_energy_of_free_electrons_eV": 4.02, "least_unscreened_plasma_energy_over_polarisations_eV": 3.78, "polarisation_of_plasmon_and_onset": "none, as they are those of the mean ε", "lowest_plasmon_eV": 17.8, "interband_onset_eV": null, "reflectance_percent": {"450 nm": 53, "550 nm": 54, "633 nm": 55, "650 nm": 55}, "permittivity_at_633_nm": {"ε1": 3.0, "ε2": 25}, "interband_ε2": {"0.5 eV": 68, "0.75 eV": 37, "1 eV": 26, "1.25 eV": 24, "1.5 eV": 24, "2 eV": 24, "3 eV": 19, "5 eV": 9.3}, "colour_CIELAB": {"L*": 78, "a*": 0, "b*": 1, "C*": 1}, "sunlight_absorbed_by_an_opaque_piece_percent": 43, "daylight_through_a_10_nm_film_percent": 19, "width_of_hyperbolic_range_eV": 0.0, "absorption_of_a_small_sphere_in_water_um2_per_um3": {"400 to 700 nm": 12, "700 to 1350 nm": 5.6}, "mean_interband_ε2_from_800_to_2500_nm": 32}, "structure": {"cell": {"a": 3.516, "c": 4.176}, "sites": [["V", "2e", 0, 0.5, 0.5], ["Ni", "1a", 0, 0, 0], ["Al", "1c", 0.5, 0.5, 0]], "relaxed_in": "r²SCAN", "starting_structure": "a calculated one from the Alexandria database"}, "ground_state": {"method": "r²SCAN", "program": "dft", "energy_above_hull_meV_per_atom": 72, "magnetic_order": "antiferromagnetic"}, "notes_on_the_results": {"notes": ["The free electrons' plasma energy is 4.02 eV (4.1 across c and 3.8 along c). The mean ε₁ first rises through zero at 1.19 eV, but with an ε₂ of 25 that is too damped to count as a plasmon. The lowest zero that is sharp, or has little loss, is the plasmon at 17.80 eV.", "The mean ε₂ of the transitions between bands is already over 1 at 0.3 eV, the lowest energy that is looked at, so no onset is given. A clear window, in which it stays under 1 just above the plasmon, is looked for only where the plasmon lies under 5 eV.", "At 633 nm, depending on the polarisation, it reflects 57% across c and 50% along c, a contrast of 8 points by the unrounded values.", "The absorption of a small sphere of it in water has no strong, clear peak between 0.5 and 5 eV, but rises to 58 μm² per μm³ by 5 eV. The sphere's plasmon needs ε₁ near −3.5 and a small ε₂.", "From 3.60 eV to 4.64 eV, ε₁ is negative for one polarisation and positive for another, and that is the widest of several such stretches. But to count as hyperbolic it has to be larger in size than ε₂ in both, and no such range is 0.05 eV wide. Within that stretch it comes nearest at 4.03 eV, where ε is −4.3 + 15i across c and 2.9 + 10i along c."]}, "run_times": {"this_property": ["r²SCAN single point with independent-particle optics (8 atoms, 784 k-points, 196-point k-mesh for the optics, 114 bands, k·p interpolation between the k-points, spin-polarised): 2.0 min on 4 vCPUs (AMD EPYC)."]}}